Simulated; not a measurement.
{"formula": "Tm(OH)2Cl", "space_group": "Pnma", "property": "electric field gradients and quadrupole couplings", "method": {"name": "r²SCAN+rVV10", "program": "our DFT code", "known_error": "In our tests on 74 crystals, 83 quadrupole couplings of various elements lay typically 10% from the measured ones, and within 25% four times in five, though small ones can be far off."}, "notes": ["The gradients are for atoms at rest. Vzz is the tensor's principal value of largest size. A coupling is the size of eQVzz/h, for the isotope's tabulated quadrupole moment Q (Stone, IAEA, INDC(NDS)-0833, 2021). A site's number counts its element's sites in the structure's order.", "Our tests had no ²H. Where water or a CH₃, NH₃ or NH₄ group turns, a measured coupling is an average, and can be far smaller.", "Any hyperfine field from the 4f moments of Tm is left out.", "The remaining notes are on the crystal's structure and ground state.", "Tm is calculated as trivalent, with its 4f electrons held in the core, so their moment and levels are left out. Its PAW file is pslibrary's, regenerated with an added f projector that was set by agreement with VASP.", "Tm's empty 4f level may really lie below the conduction band, and narrow the gap.", "The gap in r²SCAN+rVV10 is usually too narrow, unless a real 4f level lies inside it."], "values": {"sites": {"Tm": {"Vzz_1e21_V_per_m2": null}, "O1": {"Vzz_1e21_V_per_m2": 11.5, "asymmetry": 0.01, "isotope": "17O", "quadrupole_coupling_size_MHz": 7.14, "highest_NQR_line_MHz": 2.14}, "O2": {"Vzz_1e21_V_per_m2": 11.3, "asymmetry": 0.01, "isotope": "17O", "quadrupole_coupling_size_MHz": 6.97, "highest_NQR_line_MHz": 2.09}, "H1": {"Vzz_1e21_V_per_m2": 4.07, "asymmetry": 0.01, "isotope": "2H", "quadrupole_coupling_size_MHz": 0.281, "highest_NQR_line_MHz": 0.211}, "H2": {"Vzz_1e21_V_per_m2": 4.1, "asymmetry": 0.01, "isotope": "2H", "quadrupole_coupling_size_MHz": 0.283, "highest_NQR_line_MHz": 0.213}, "Cl": {"Vzz_1e21_V_per_m2": -5.2, "asymmetry": 0.53, "Vzz_axis": "at 47° to the line to its nearest atom, an H", "isotope": "35Cl", "quadrupole_coupling_size_MHz": 10.3, "highest_NQR_line_MHz": 5.37}}}, "structure": {"cell": {"a": 12.533, "b": 3.511, "c": 6.114}, "sites": [["Tm", "4c", 0.054, 0.25, 0.2495], ["O", "4c", 0.0464, 0.25, 0.6309], ["O", "4c", 0.4197, 0.25, 0.5006], ["H", "4c", 0.1176, 0.25, 0.6928], ["H", "4c", 0.3463, 0.25, 0.4506], ["Cl", "4c", 0.2866, 0.25, 0.8913]], "relaxed_in": "r²SCAN+rVV10", "starting_structure": "a measured one from the Crystallography Open Database"}, "ground_state": {"method": "r²SCAN+rVV10", "program": "our DFT code", "energy_above_hull_meV_per_atom": 0, "magnetic_order_without_4f_moments": "none"}, "notes_on_the_results": {"notes": ["In 10²¹ V/m², Vzz comes out as +16.8 (asymmetry 0.07) at Tm. That isn't given as a value, since the 4f electrons are frozen as a round shell, which leaves out their own gradient.", "By Löwdin's projections, Cl's p orbital along the axis of Vzz holds 1.91 electrons, and the two across it 1.81 each on average. These counts move charge from anions to cations, so they compare only between sites with like neighbours, and to about 0.03 electron. In our tests an imbalance of under 0.2 electron followed the gradient poorly."]}, "run_times": {"this_property": ["Our DFT code, r²SCAN+rVV10 single point with electric field gradients (24 atoms, 162 k-points): 13 s on 16 vCPUs (AMD EPYC).", "Our DFT code, r²SCAN+rVV10 single point (24 atoms, 162 k-points): 12 s on 16 vCPUs (AMD EPYC).", "Together these used 6.7 vCPU-minutes."]}}